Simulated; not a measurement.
{"step": "H2O* → OH* + H*", "covered_by": "tmm*, 3 in the cell, or 2.9 a nm²", "abbreviations": {"tmm": "trimethylenemethane, C4H6"}, "face": "Ru(0001)", "about": "Part of a network of reactions for the thermal atomic layer deposition of Ru on itself. The slab was cut from the crystal at rev-vdW-DF2's lattice (a = 2.711, c = 4.276 Å), and is 6.4 Å thick, with its lowest 50% of atoms held. In rev-vdW-DF2's tests of this slab with Cl, CO and an adatom, a finer k-mesh than the energies' moved an energy of adsorption by up to 0.01 eV (0.5%), a wider cell (where the site was the same) by 0.01 eV (0.6%), and more held layers by 0.07 eV (3.3%), where the percentages are of those energies' mean size.", "method": "Plane-wave PAW DFT in our DFT code. rev-vdW-DF2 made the structures and vibrations, from starts that learned potentials proposed, and r²SCAN+rVV10, optB88-vdW and RPBE are single points on those structures. optB88-vdW is close kin to rev-vdW-DF2, so their agreement shows little. RPBE has no dispersion, so it binds large fragments too weakly, to the slab and to each other. A star marks what is adsorbed. Energies are electronic, with no zero-point energy unless they say so. PET-MAD ran with D3 dispersion. The slab is Ru64, with its lowest 32 atoms held, in a cell of 1.02 nm² by 22.5 Å, with a dipole correction. Its k-mesh is 2×2 shifted for structures and 3×3 shifted for energies, which are extrapolated from a Gaussian smearing of 0.2 eV. Each energy had a search for lower electronic states. rev-vdW-DF2's also tested for a magnet, and the other methods have spin only where it found one. In a bond or a structure the slab's atoms are marked (s) and the layer's (l), and z is from the slab's highest atom under the layer alone. Atoms count as bonded within 1.22 times the sum of their covalent radii plus 0.1 Å, and hollows of different stacking aren't told apart. Wavenumbers are with the slab held still, so by the reduced mass the stretch of a bond to one of its atoms is too low, by up to about half where that atom is much the lighter. The layer is held still too, so the stretch of a heavy atom's bond to one of its light atoms can be several times too low. The layer's copies are spectators, and whatever the equation names is added to them. Every structure has that same count, which stay whole on the slab but are arranged anew, and its energy is taken against the layer alone, as its own search arranged it, which needn't be the lowest way. What is added can squeeze the spectators into the rest of a small cell, which can cost more than on a wide face at this coverage. Only a metal atom that is added, bare or in a complex, may bond to spectators, and not if one of its ligands is their like. Any other bond to one counts as another species, and so as another step. Whether such a layer would form, or last at a process's temperature, isn't tested here. Each reactant and product is at its lowest found, in a cell of its own with the whole layer.", "the_layer_alone_in_rev-vdW-DF2": {"copies_by_their_bonds": {"C to 1 Ru (×3)": 2, "C to 1 Ru (×4)": 1}}, "search": "The learned potential PET-MAD began 18 scans and 40 guesses with the bonds half made, tried tops in 64 further arrangements of the spectators, and refined the lowest. DFT tried 3 of its lowest paths, and a lower one may exist. Moves between sites, of the spectators too, are taken to be faster than the step.", "known_errors": ["Against 15 barriers of small molecules on Ru, Rh, Ir and NiAl, derived from measurements (three are those of functionals that match molecular beams, one of them RPBE), the mean absolute error was 0.41 eV (46% of the mean size) in rev-vdW-DF2, 0.50 (55%) in r²SCAN+rVV10, 0.35 (39%) in optB88-vdW and 0.16 (18%) in RPBE. On average rev-vdW-DF2 put the 7 from the gas 0.56 eV (77%) too low, the 5 splittings on the surface 0.29 eV (31%) too low and the 3 recombinations 0.28 eV (22%) too high. In rev-vdW-DF2, 29 differences between them of over 0.2 eV (0.87 on average) were 58% off, and 86% had the right sign. So rev-vdW-DF2 missed our pass mark (0.2 eV and 25%, with differences under 50% off and 85% right in sign). RPBE met it. Trends between faces are barely tested. No measured case had a halogen, a precursor or a large ligand, or was on Mo or a silicide.", "That check is of clean faces. Among spectators only two values were checked, water's binding among O on Ru and CO's barrier to burning among O on Rh (with 0.44 of a layer, against the measured 0.5), and the mean absolute error was 0.18 eV (20% of the mean size) in rev-vdW-DF2, 0.33 (37%) in r²SCAN+rVV10, 0.18 (21%) in optB88-vdW and 0.27 (30%) in RPBE. These are too few for a pass.", "A lower arrangement may exist. A fragment that is no step's reactant has seldom had such a start.", "Of 161 random states and tops on covered faces, a search twice as long from another seed found one lower by over 0.1 eV for 29 (18%), by 1.12 eV at most, and only a higher one for 25. It found one for 1 of the 2 that had none.", "In 14 random cases with no spin in the narrower cells, VASP's r²SCAN+rVV10 gave the saddles' heights over their two ends within 0.008 eV of this program's on average (1.0% of their mean size), and 0.04 eV at worst."], "outcome": "The top is a saddle that was converged on DFT's forces, with a negative curvature along its mode. DFT relaxations from its two sides gave the structures before and after it. Those could stop at 0.05 eV/Å, so either may be a shelf and no true minimum.", "top_above_the_reactants_eV": {"covered": {"rev-vdW-DF2": 0.56, "r²SCAN+rVV10": 0.48, "optB88-vdW": 0.68, "RPBE": 1.2, "range": "0.72 eV, 99% of their mean size (0.20 eV without RPBE)"}, "clean": {"rev-vdW-DF2": 0.81, "r²SCAN+rVV10": 0.87, "optB88-vdW": 0.84, "RPBE": 0.89}}, "top_above_the_free_molecule_eV": {"covered": {"rev-vdW-DF2": 0.38, "r²SCAN+rVV10": 0.26, "optB88-vdW": 0.45, "RPBE": 1.21, "range": "0.95 eV, 165% of their mean size (0.19 eV without RPBE)", "signs": "agree"}, "clean": {"rev-vdW-DF2": 0.2, "r²SCAN+rVV10": 0.12, "optB88-vdW": 0.23, "RPBE": 0.72}}, "top_above_the_products_eV": {"covered": {"rev-vdW-DF2": 1.06, "r²SCAN+rVV10": 1.2, "optB88-vdW": 1.09, "RPBE": 0.9, "range": "0.30 eV, 28% of their mean size (0.14 eV without RPBE)"}, "clean": {"rev-vdW-DF2": 1.34, "r²SCAN+rVV10": 1.49, "optB88-vdW": 1.33, "RPBE": 1.17}}, "reaction_energy_eV": {"covered": {"rev-vdW-DF2": -0.5, "r²SCAN+rVV10": -0.72, "optB88-vdW": -0.41, "RPBE": 0.3, "range": "1.02 eV, 211% of their mean size (0.31 eV without RPBE)", "signs": "differ, but only by RPBE's"}, "clean": {"rev-vdW-DF2": -0.53, "r²SCAN+rVV10": -0.62, "optB88-vdW": -0.49, "RPBE": -0.28}}, "rise_of_the_top_from_the_clean_face_eV": {"rev-vdW-DF2": 0.19, "r²SCAN+rVV10": 0.14, "optB88-vdW": 0.22, "RPBE": 0.49, "range": "0.35 eV, 135% of their mean size (0.08 eV without RPBE)", "signs": "agree"}, "rates": {"about": "By transition-state theory, at kT/h over the highest in free energy of the top and the two sides, with no tunnelling, diffusion or count of equivalent paths. Where two fragments meet, a constant is per site, and is to be multiplied by both coverages. The adsorbate's atoms vibrate harmonically on a rigid slab, with imaginary modes and those under 50 cm⁻¹ raised to that, which understates the entropy of what is loosely bound. They leave out the layer's own vibrations and the entropy of its arrangements.", "°C": [200, 300, 400], "forward": {"rev-vdW-DF2_zero_point_change_to_the_top_eV": -0.14, "rev-vdW-DF2_prefactor_over_the_top_at_300_°C_per_s": "1.3e+10", "log10_rate_constant_per_s": {"rev-vdW-DF2": [5.7, 6.4, 6.9], "r²SCAN+rVV10": [6.6, 7.1, 7.5], "optB88-vdW": [4.5, 5.4, 6.1], "RPBE": [-1.1, 0.8, 2.1], "range": [7.7, 6.3, 5.4], "range_without_RPBE": [2.1, 1.7, 1.4]}}, "backward": {"rev-vdW-DF2_zero_point_change_to_the_top_eV": -0.05, "rev-vdW-DF2_prefactor_over_the_top_at_300_°C_per_s": "1.5e+13", "log10_rate_constant_per_s": {"rev-vdW-DF2": [2.3, 4.2, 5.6], "r²SCAN+rVV10": [0.9, 3.1, 4.6], "optB88-vdW": [2.0, 4.0, 5.4], "RPBE": [4.0, 5.7, 6.9], "range": [3.1, 2.6, 2.3], "range_without_RPBE": [1.4, 1.1, 1.0]}}, "from_the_gas": {"about": "Of an ideal gas that is trapped at every collision, and then either leaves or takes this step, on 15 sites a nm². It assumes a free way to where the path begins, which may be a ready hole in the layer, so the real chance may be orders of magnitude lower.", "collisions_per_site_and_s_at_10_Pa": [19000.0, 17000.0, 16000.0], "log10_chance_per_collision_if_the_way_in_is_free": {"rev-vdW-DF2": [-6.1, -5.5, -5.0], "r²SCAN+rVV10": [-4.8, -4.4, -4.1], "optB88-vdW": [-6.8, -6.1, -5.5], "RPBE": [-14.8, -12.7, -11.2], "range": [10.0, 8.3, 7.1], "range_without_RPBE": [2.0, 1.7, 1.4]}}}, "in_rev-vdW-DF2": {"apart": {"H2O*": "it lies clear of the slab", "H*": "H to 3 Ru", "OH*": "O to 3 Ru"}, "along_the_path": {"before": {"eV_against_the_top_on_the_structures_mesh": -0.47, "parting_O1–H2_Å": 0.99, "bonded": "O to 1 Ru"}, "top": {"eV_against_the_top_on_the_structures_mesh": 0.0, "parting_O1–H2_Å": 1.4, "bonded": "O to 1 Ru; H to 2 Ru"}, "after": {"eV_against_the_top_on_the_structures_mesh": -0.93, "parting_O1–H2_Å": 2.89, "bonded": "O to 2 Ru; H to 3 Ru"}}, "at_the_top": {"bonds_to_the_slab_Å": {"O1–Ru(s)": [2.17], "H2–Ru(s)": [1.9, 1.98]}, "own_bonds_Å": {"O1–H3": 0.97}, "bader_charge_e": -0.37, "bader_charges_e": {"O1": -1.02, "H2": 0.12, "H3": 0.53}, "work_function_eV": {"the_layer_alone": 4.04, "with_it": 4.17}, "wavenumbers_cm-1": "1078i 176 270 345 400 626 881 975 3627", "to_the_nearest_spectators_Å": ["H3–H(l) 1.74", "O1–H(l) 2.07", "H2–H(l) 2.47"], "structure_Å": "O1 0.00 0.00 2.08; H2 -0.88 0.66 1.21; H3 0.57 0.75 2.35; Ru(s) 0.35 -0.27 -0.04; Ru(s) -1.04 2.12 0.00; H(l) 1.62 2.09 2.69; H(l) -1.05 -1.72 2.55; H(l) -3.01 0.86 2.43"}}, "notes": ["H2O* is bound differently on the clean face (O to 1 Ru), so the two faces' values are of unlike states."], "run_times": ["a search for a fragment's layers with the learned potential PET-MAD (124 atoms): 1,843 s on 16 vCPUs (AMD EPYC).", "anneals by molecular dynamics, and relaxations with a learned potential, and not DFT (94 atoms): 102 s on one shared H100.", "relaxations with a learned potential, and not DFT (94 atoms): 1 s on one shared H100.", "rev-vdW-DF2 relaxation of a slab in our DFT code, 4 runs (94 atoms): 94 to 155 s each on 16 vCPUs (AMD EPYC).", "rev-vdW-DF2 single point on a slab in our DFT code, with a search for lower electronic states, 4 runs (94 to 97 atoms): 39 to 356 s each on 16 vCPUs (AMD EPYC, Intel Xeon).", "a search for a fragment's poses with the learned potential PET-MAD (67 atoms): 61 s on 16 vCPUs (AMD EPYC).", "a search for a step's saddles with the learned potential PET-MAD, 2 runs (67 to 97 atoms): 296 to 715 s each on 16 vCPUs (AMD EPYC).", "a search for a fragment's poses among spectators with the learned potential PET-MAD (97 atoms): 314 s on 16 vCPUs (AMD EPYC).", "rev-vdW-DF2 search for a saddle and its ends in our DFT code, with the learned potential PET-MAD choosing the steps (97 atoms): 934 s on 16 vCPUs (AMD EPYC).", "r²SCAN+rVV10 single point on a slab in our DFT code, with a search for lower electronic states, 2 runs (94 to 97 atoms): 293 to 462 s each on 16 vCPUs (Intel Xeon).", "optB88-vdW single point on a slab in our DFT code, with a search for lower electronic states, 2 runs (94 to 97 atoms): 66 to 106 s each on 16 vCPUs (Intel Xeon).", "RPBE single point on a slab in our DFT code, with a search for lower electronic states, 2 runs (94 to 97 atoms): 51 to 52 s each on 16 vCPUs (AMD EPYC, Intel Xeon).", "rev-vdW-DF2 force constants of an adsorbate by finite differences in our DFT code (97 atoms): 311 s on 16 vCPUs (Intel Xeon)."]}